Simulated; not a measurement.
{"step": "Si2H6* → SiH3SiH2* + H*", "covered_by": "Cl*, 8 in the cell, or 6.9 a nm²", "face": "NiSi(111)", "about": "Part of a network of reactions for the thermal atomic layer deposition of NiSi on itself. The slab was cut from the crystal at rev-vdW-DF2's lattice (a = 5.156, b = 3.364, c = 5.600 Å), and is 8.2 Å thick, with its lowest 57% of atoms held and Ni and Si outermost. In rev-vdW-DF2 it had the lowest surface energy, by only 1 to 3%, of 39 endings of 9 low-index faces that aren't polar, each in its smallest cell, at chemical potentials midway between those of the film's equilibria with its two neighbouring solids. In rev-vdW-DF2's tests of this slab with Cl, CO and an adatom, a finer k-mesh than the energies' moved an energy of adsorption by up to 0.01 eV (0.8%), a wider cell (where the site was the same) by 0.009 eV (0.7%), and more held layers by 0.03 eV (2.3%), where the percentages are of those energies' mean size.", "method": "Plane-wave PAW DFT in our DFT code. rev-vdW-DF2 made the structures and vibrations, from starts that learned potentials proposed, and r²SCAN+rVV10, optB88-vdW and RPBE are single points on those structures. optB88-vdW is close kin to rev-vdW-DF2, so their agreement shows little. RPBE has no dispersion, so it binds large fragments too weakly, to the slab and to each other. A star marks what is adsorbed. Energies are electronic, with no zero-point energy unless they say so. PET-MAD ran with D3 dispersion. The slab is Ni42Si48, with its lowest 51 atoms held, in a cell of 1.16 nm² by 27.5 Å, with a dipole correction. Its k-mesh is 2×2 shifted for structures and 3×3 shifted for energies, which are extrapolated from a Gaussian smearing of 0.2 eV. Each energy had a search for lower electronic states. rev-vdW-DF2's also tested for a magnet, and the other methods have spin only where it found one. In a bond or a structure the slab's atoms are marked (s) and the layer's (l), and z is from the slab's highest atom under the layer alone. Atoms count as bonded within 1.22 times the sum of their covalent radii plus 0.1 Å, and hollows of different stacking aren't told apart. Wavenumbers are with the slab held still, so by the reduced mass the stretch of a bond to one of its atoms is too low, by up to about half where that atom is much the lighter. The layer is held still too, so the stretch of a heavy atom's bond to one of its light atoms can be several times too low. The layer's copies are spectators, and whatever the equation names is added to them. Every structure has that same count, which stay whole on the slab but are arranged anew, and its energy is taken against the layer alone, as its own search arranged it, which needn't be the lowest way. What is added can squeeze the spectators into the rest of a small cell, which can cost more than on a wide face at this coverage. Only a metal atom that is added, bare or in a complex, may bond to spectators, and not if one of its ligands is their like. Any other bond to one counts as another species, and so as another step. Whether such a layer would form, or last at a process's temperature, isn't tested here. Each reactant and product is at its lowest found, in a cell of its own with the whole layer. But Si2H6* was sought by landing the free molecule, so a lower form may lie behind a barrier. A path may pass through such a form, and the values still count from the given one.", "the_layer_alone_in_rev-vdW-DF2": {"copies_by_their_bonds": {"Cl to 1 Si": 6, "Cl to 1 Ni and 1 Si": 2}}, "search": "The learned potential PET-MAD began 18 scans and 40 guesses with the bonds half made, tried tops in 64 further arrangements of the spectators, and refined the lowest. DFT tried 2 of its lowest paths, and a lower one may exist. Moves between sites, of the spectators too, are taken to be faster than the step.", "known_errors": ["Against 15 barriers of small molecules on Ru, Rh, Ir and NiAl, derived from measurements (three are those of functionals that match molecular beams, one of them RPBE), the mean absolute error was 0.41 eV (46% of the mean size) in rev-vdW-DF2, 0.50 (55%) in r²SCAN+rVV10, 0.35 (39%) in optB88-vdW and 0.16 (18%) in RPBE. On average rev-vdW-DF2 put the 7 from the gas 0.56 eV (77%) too low, the 5 splittings on the surface 0.29 eV (31%) too low and the 3 recombinations 0.28 eV (22%) too high. In rev-vdW-DF2, 29 differences between them of over 0.2 eV (0.87 on average) were 58% off, and 86% had the right sign. So rev-vdW-DF2 missed our pass mark (0.2 eV and 25%, with differences under 50% off and 85% right in sign). RPBE met it. Trends between faces are barely tested. No measured case had a halogen, a precursor or a large ligand, or was on Mo or a silicide.", "That check is of clean faces. Among spectators only two values were checked, water's binding among O on Ru and CO's barrier to burning among O on Rh (with 0.44 of a layer, against the measured 0.5), and the mean absolute error was 0.18 eV (20% of the mean size) in rev-vdW-DF2, 0.33 (37%) in r²SCAN+rVV10, 0.18 (21%) in optB88-vdW and 0.27 (30%) in RPBE. These are too few for a pass.", "A lower arrangement may exist. A fragment that is no step's reactant has seldom had such a start.", "Of 161 random states and tops on covered faces, a search twice as long from another seed found one lower by over 0.1 eV for 29 (18%), by 1.12 eV at most, and only a higher one for 25. It found one for 1 of the 2 that had none.", "In 14 random cases with no spin in the narrower cells, VASP's r²SCAN+rVV10 gave the saddles' heights over their two ends within 0.008 eV of this program's on average (1.0% of their mean size), and 0.04 eV at worst."], "outcome": "The top is a saddle that was converged on DFT's forces, with a negative curvature along its mode. DFT relaxations from its two sides gave the structures before and after it. Those could stop at 0.05 eV/Å, so either may be a shelf and no true minimum.", "top_above_the_reactants_eV": {"covered": {"rev-vdW-DF2": 0.22, "r²SCAN+rVV10": -0.03, "optB88-vdW": 0.47, "RPBE": 0.31, "range": "0.50 eV, 194% of their mean size (0.50 eV without RPBE)"}, "clean": {"rev-vdW-DF2": -0.01, "r²SCAN+rVV10": -0.08, "optB88-vdW": -0.05, "RPBE": -0.1}}, "top_above_the_free_molecule_eV": {"covered": {"rev-vdW-DF2": -0.25, "r²SCAN+rVV10": -0.56, "optB88-vdW": -0.02, "RPBE": 0.88, "range": "1.44 eV, 337% of their mean size (0.54 eV without RPBE)", "signs": "differ, but only by RPBE's"}, "clean": {"rev-vdW-DF2": -0.46, "r²SCAN+rVV10": -0.67, "optB88-vdW": -0.36, "RPBE": 0.28}}, "top_above_the_products_eV": {"covered": {"rev-vdW-DF2": 0.48, "r²SCAN+rVV10": 0.39, "optB88-vdW": 0.66, "RPBE": 0.41, "range": "0.27 eV, 56% of their mean size (0.27 eV without RPBE)"}, "clean": {"rev-vdW-DF2": 1.24, "r²SCAN+rVV10": 1.26, "optB88-vdW": 1.4, "RPBE": 1.31}}, "reaction_energy_eV": {"covered": {"rev-vdW-DF2": -0.25, "r²SCAN+rVV10": -0.41, "optB88-vdW": -0.19, "RPBE": -0.11, "range": "0.30 eV, 125% of their mean size (0.22 eV without RPBE)", "signs": "agree"}, "clean": {"rev-vdW-DF2": -1.25, "r²SCAN+rVV10": -1.34, "optB88-vdW": -1.45, "RPBE": -1.41}}, "rise_of_the_top_from_the_clean_face_eV": {"rev-vdW-DF2": 0.22, "r²SCAN+rVV10": 0.12, "optB88-vdW": 0.33, "RPBE": 0.6, "range": "0.48 eV, 151% of their mean size (0.21 eV without RPBE)", "signs": "agree"}, "rates": {"about": "By transition-state theory, at kT/h over the highest in free energy of the top and the two sides, with no tunnelling, diffusion or count of equivalent paths. Where two fragments meet, a constant is per site, and is to be multiplied by both coverages. The adsorbate's atoms vibrate harmonically on a rigid slab, with imaginary modes and those under 50 cm⁻¹ raised to that, which understates the entropy of what is loosely bound. They leave out the layer's own vibrations and the entropy of its arrangements.", "°C": [200, 300, 400], "forward": {"rev-vdW-DF2_zero_point_change_to_the_top_eV": -0.08, "rev-vdW-DF2_prefactor_over_the_top_at_300_°C_per_s": "9.0e+11", "log10_rate_constant_per_s": {"rev-vdW-DF2": [10.4, 10.7, 10.9], "r²SCAN+rVV10": [13.0, 12.8, 12.7], "optB88-vdW": [7.8, 8.5, 9.0], "RPBE": [9.5, 9.9, 10.2], "range": [5.2, 4.3, 3.7], "range_without_RPBE": [5.2, 4.3, 3.7]}}, "backward": {"rev-vdW-DF2_zero_point_change_to_the_top_eV": -0.06, "rev-vdW-DF2_prefactor_over_the_top_at_300_°C_per_s": "4.8e+12", "log10_rate_constant_per_s": {"rev-vdW-DF2": [8.2, 9.0, 9.6], "r²SCAN+rVV10": [9.2, 9.8, 10.3], "optB88-vdW": [6.3, 7.4, 8.2], "RPBE": [8.9, 9.6, 10.1], "range": [2.9, 2.4, 2.1], "range_without_RPBE": [2.9, 2.4, 2.1]}}, "from_the_gas": {"about": "Of an ideal gas that is trapped at every collision, and then either leaves or takes this step, on 15 sites a nm². It assumes a free way to where the path begins, which may be a ready hole in the layer, so the real chance may be orders of magnitude lower.", "collisions_per_site_and_s_at_10_Pa": [10000.0, 9300.0, 8600.0], "log10_chance_per_collision_if_the_way_in_is_free": {"rev-vdW-DF2": [-1.8, -2.2, -2.4], "r²SCAN+rVV10": [0.0, -0.1, -0.4], "optB88-vdW": [-4.2, -4.2, -4.1], "RPBE": [-13.8, -12.1, -10.9], "range": [13.8, 12.0, 10.5], "range_without_RPBE": [4.2, 4.1, 3.7]}}}, "in_rev-vdW-DF2": {"apart": {"Si2H6*": "Si to 1 Ni; H to 1 Ni", "H*": "H to 1 Si", "SiH3SiH2*": "Si to 1 Ni and 1 Si; H to 1 Ni"}, "along_the_path": {"before": {"eV_against_the_top_on_the_structures_mesh": -0.03, "parting_Si5–H7_Å": 1.67, "bonded": "Si to 2 Ni and 1 Si; H to 1 Si; H to 1 Ni (×2)"}, "top": {"eV_against_the_top_on_the_structures_mesh": 0.0, "parting_Si5–H7_Å": 1.93, "bonded": "Si to 2 Ni and 1 Si; H to 1 Si; H to 1 Ni (×2)"}, "after": {"eV_against_the_top_on_the_structures_mesh": -0.03, "parting_Si5–H7_Å": 2.3, "bonded": "Si to 2 Ni and 1 Si; H to 1 Si; H to 1 Ni and 1 Si; H to 1 Ni"}}, "at_the_top": {"bonds_to_the_slab_Å": {"Si5–Ni(s)": [2.28, 2.29], "Si5–Si(s)": [2.56], "H6–Si(s)": [1.72], "H7–Ni(s)": [1.52], "H8–Ni(s)": [1.64]}, "own_bonds_Å": {"Si1–H2": 1.49, "Si1–H3": 1.49, "Si1–H4": 1.49, "Si1–Si5": 2.36, "Si5–H6": 1.65, "Si5–H8": 1.63}, "bader_charge_e": -0.02, "bader_charges_e": {"Si1": 2.25, "H2": -0.63, "H3": -0.63, "H4": -0.62, "Si5": 0.99, "H6": -0.68, "H7": -0.22, "H8": -0.48}, "work_function_eV": {"the_layer_alone": 5.57, "with_it": 4.98}, "wavenumbers_cm-1": "289i 67 90 140 186 205 262 466 503 507 520 590 756 817 902 910 1099 1202 1458 1566 1754 2165 2187 2196", "to_the_nearest_spectators_Å": ["H8–Cl(l) 2.64", "H6–Cl(l) 2.80", "Si5–Cl(l) 3.14"], "structure_Å": "Si1 0.00 0.00 3.68; H2 -0.99 0.87 4.37; H3 1.39 0.36 4.09; H4 -0.27 -1.44 3.92; Si5 -0.12 0.41 1.36; H6 1.50 0.53 1.06; H7 -0.09 -1.34 0.54; H8 -0.36 2.02 1.39; Ni(s) -0.99 -0.64 -0.47; Si(s) 1.43 1.00 -0.60; Ni(s) -0.55 1.99 -0.25; Cl(l) -1.29 4.38 2.12; Cl(l) 4.08 0.93 2.07; Cl(l) -3.10 1.11 2.04"}}, "notes": ["Si2H6* is bound differently on the clean face (Si to 2 Ni and 1 Si; H to 1 Ni (×2)), so the two faces' values are of unlike states.", "The clean face's top is no saddle.", "Where a top lies below the reactants or the products, the barrier is only the rise to the higher of those.", "In RPBE the reactant lies above the free molecule at this structure, so barriers and rates from that state mean little there."], "doubts": ["The barrier to getting through the layer from the gas has no estimate here, and may be what limits this step.", "Some of these results are doubtful; see the notes after them."], "notes_on_the_results": {"doubts": ["In rev-vdW-DF2 3 of 5 starts of Si2H6* on the clean face didn't stay as they were. The lowest of those became SiH3SiH2* + H*, 0.91 eV below the given state, which may be short-lived.", "The top, with the layer, moves an atom of the slab by about 1.19 Å, so it doesn't simply lie on the face as that was cut."]}, "run_times": ["a search for a fragment's layers with the learned potential PET-MAD (106 atoms): 2,197 s on 16 vCPUs (AMD EPYC).", "anneals by molecular dynamics, and relaxations with a learned potential, and not DFT (98 atoms): 112 s on one shared H100.", "relaxations with a learned potential, and not DFT (98 atoms): 1 s on one shared H100.", "rev-vdW-DF2 relaxation of a slab in our DFT code, 5 runs (98 atoms): 70 to 90 s each on 16 vCPUs (AMD EPYC).", "rev-vdW-DF2 single point on a slab in our DFT code, with a search for lower electronic states, 4 runs (98 to 106 atoms): 77 to 470 s each on 16 vCPUs (AMD EPYC, Intel Xeon).", "a search for a fragment's poses with the learned potential PET-MAD (98 atoms): 560 s on 16 vCPUs (AMD EPYC).", "a search for a step's saddles with the learned potential PET-MAD, 2 runs (98 to 106 atoms): 1,017 to 1,999 s each on 16 vCPUs (AMD EPYC).", "a search for a fragment's poses among spectators with the learned potential PET-MAD (106 atoms): 507 s on 16 vCPUs (AMD EPYC).", "rev-vdW-DF2 search for a saddle and its ends in our DFT code, with the learned potential PET-MAD choosing the steps (106 atoms): 495 s on 16 vCPUs (AMD EPYC).", "r²SCAN+rVV10 single point on a slab in our DFT code, with a search for lower electronic states, 2 runs (98 to 106 atoms): 129 to 169 s each on 16 vCPUs (AMD EPYC).", "optB88-vdW single point on a slab in our DFT code, with a search for lower electronic states, 2 runs (98 to 106 atoms): 77 to 130 s each on 16 vCPUs (AMD EPYC, Intel Xeon).", "RPBE single point on a slab in our DFT code, with a search for lower electronic states, 2 runs (98 to 106 atoms): 83 to 84 s each on 16 vCPUs (Intel Xeon).", "rev-vdW-DF2 force constants of an adsorbate by finite differences in our DFT code, 2 runs (106 atoms): 384 to 1,142 s each on 16 vCPUs (AMD EPYC, Intel Xeon)."]}